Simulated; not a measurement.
{"formula": "CePtGe", "space_group": "Pmmn", "property": "a calculation that gave no result", "of": {"calculation": "a calculation under pressure"}, "method": {"name": "a calculation under pressure, for the crystal as relaxed in r²SCAN", "program": "The DFT code for the ground state"}, "notes": ["The remaining notes are on the crystal's structure and ground state.", "r²SCAN leaves the 4f electron of trivalent Ce at the Fermi level, which can make an insulator a metal. A partly filled 4f shell has several states in r²SCAN, and a calculation can end in one that is up to 0.1 eV per atom above the lowest.", "r²SCAN can give a metal moments that are too large, or that the real one lacks, and can choose the wrong order."], "caution": "The crystal's structure or ground state is in some doubt; see the notes after the results.", "structure": {"origin_choice": 2, "cell": {"a": 4.465, "b": 14.747, "c": 7.606}, "sites": [["Ce", "2a", 0.25, 0.25, 0.2031], ["Ce", "2b", 0.25, 0.75, 0.2124], ["Ce", "4e", 0.25, 0.0034, 0.2841], ["Pt", "4e", 0.25, 0.1378, 0.5755], ["Pt", "4e", 0.25, 0.6041, 0.9183], ["Ge", "4e", 0.25, 0.1036, 0.9095], ["Ge", "4e", 0.25, 0.6555, 0.5888]], "relaxed_in": "r²SCAN", "starting_structure": "a calculated one from the Materials Project"}, "ground_state": {"method": "r²SCAN", "program": "dft", "energy_above_hull_meV_per_atom": 0, "magnetic_order": "ferrimagnetic", "kind_of_order_is_decided_in_this_method": false}, "notes_on_the_results": {"notes": ["A strained cell's calculation didn't finish.", "The remaining notes are on the crystal's structure and ground state.", "The magnetic order is undecided, since the lowest states are too close to rank with confidence.", "In its magnetic order, a distortion shifts atoms by up to 0.06 Å, which is averaged out in the structure that is given."]}, "run_times": {"this_calculation": ["r²SCAN relaxation in a fixed cell, with its SCF unconverged, 6 runs (24 atoms, 180 k-points, spin-polarised): 33 to 65 min each on 16 vCPUs (Intel Xeon), summing to 4.6 h.", "r²SCAN relaxation in a fixed cell, 4 runs (24 atoms, 180 k-points, spin-polarised): from 3.8 h (9 steps) to 4.9 h (10 steps) on 32 vCPUs (Intel Xeon), summing to 17 h.", "r²SCAN relaxation in a fixed cell (24 atoms, 180 k-points, spin-polarised, 11 steps): 4.1 h on 16 vCPUs (Intel Xeon).", "r²SCAN relaxation in a fixed cell, out of memory (24 atoms, 180 k-points, spin-polarised): 4 s on 32 vCPUs (Intel Xeon).", "r²SCAN relaxation in a fixed cell, unfinished (24 atoms, 180 k-points, spin-polarised): 5.0 h on 32 vCPUs (AMD EPYC).", "Together these used 853 vCPU-hours."]}}